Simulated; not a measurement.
{"formula": "Ho2Be2SiO7", "space_group": "P-42_1m", "property": "Bader charges", "method": {"name": "r²SCAN, with Bader's analysis of the density", "program": "our DFT code", "known_error": "In our tests on ten compounds of lanthanides with 4f in the core, our DFT code's charge on the lanthanide was 0.03 to 0.08 e higher than VASP's, and no other element's differed by more."}, "notes": ["Sites are numbered by element in the order of the structure's list, and are given only where an element's atoms differ by 0.05 e or more.", "A Bader charge is not an oxidation state: in a salt it's usually smaller, and in an alloy it also counts how the atoms share the space.", "Our own script averages the atoms' charges, and gives any maximum of the density on a bond between two like atoms of a non-metal or metalloid to those atoms.", "The remaining notes are on the crystal's structure and ground state.", "Ho is calculated as trivalent, with its 4f electrons held in the core, so their moment and levels are left out. Its PAW file is pslibrary's, regenerated with an added f projector that was set by agreement with VASP.", "The gap in r²SCAN is usually too narrow, but the 4f levels that are left out, above all Pr's and Tb's, can really lie inside a wide gap, and make the real one narrower still."], "structure": {"cell": {"a": 7.25, "c": 4.73}, "sites": [["Ho", "4e", 0.1586, 0.6586, 0.4923], ["Be", "4e", 0.3628, 0.8628, 0.0415], ["Si", "2a", 0, 0, 0], ["O", "2c", 0, 0.5, 0.8172], ["O", "4e", 0.3585, 0.8585, 0.7079], ["O", "8f", 0.0818, 0.1623, 0.7984]], "relaxed_in": "r²SCAN", "starting_structure": "a measured one from the Crystallography Open Database"}, "values": {"mean_charges_e": {"Ho": 2.24, "Be": 1.75, "Si": 3.32, "O": -1.62}, "charges_of_unlike_sites_e": {"O1": -1.6, "O2": -1.54, "O3": -1.66}, "mean_basin_volumes_Å3": {"Ho": 12.8, "Be": 1.3, "Si": 2.7, "O": 13.3}}, "ground_state": {"method": "r²SCAN", "program": "our DFT code", "energy_above_hull_meV_per_atom": 0, "magnetic_order_without_4f_moments": "none"}, "run_times": {"this_property": ["Our DFT code, r²SCAN single point with Bader charges (24 atoms, 144 k-points): 38 s on 4 vCPUs (AMD EPYC)."]}}